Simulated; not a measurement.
{"formula": "Zr4NbNi4P4", "space_group": "I4/m", "property": "Bader charges", "method": {"name": "r²SCAN, with Bader's analysis of the density", "program": "our DFT code", "known_error": "In our tests on over 100 crystals, our DFT code's and VASP's mean charges of an element differed by 0.01 e in the median, and by about 0.3 e at most, in perchlorates, where our DFT code's match a calculation with all the electrons."}, "notes": ["A Bader charge is not an oxidation state: in a salt it's usually smaller, and in an alloy it also counts how the atoms share the space.", "Our own script averages the atoms' charges, and gives any maximum of the density on a bond between two like atoms of a non-metal or metalloid to those atoms.", "Electrons between the atoms, as in an electride, count as an atom's unless the density has a maximum there."], "structure": {"cell": {"a": 10.179, "c": 3.636}, "sites": [["Zr", "8h", 0.3011, 0.3717, 0], ["Nb", "2a", 0, 0, 0], ["Ni", "8h", 0.1083, 0.5799, 0], ["P", "8h", 0.0559, 0.2617, 0]], "relaxed_in": "r²SCAN", "starting_structure": "a calculated one, made by putting other elements into a structure from the Materials Project or the Crystallography Open Database and relaxing it with the learned potential PET-OMat"}, "values": {"mean_charges_e": {"Zr": 1.48, "Nb": 0.26, "Ni": -0.14, "P": -1.4}, "mean_basin_volumes_Å3": {"Zr": 13.5, "Nb": 17.8, "Ni": 11.8, "P": 17.3}}, "ground_state": {"method": "r²SCAN", "program": "our DFT code", "energy_above_hull_meV_per_atom": 42, "magnetic_order": "none"}, "run_times": {"this_property": ["Our DFT code, r²SCAN single point with Bader charges (13 atoms, 648 k-points): 18 s on 16 vCPUs (AMD EPYC)."]}}